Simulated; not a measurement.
{"formula": "BaRuZnH6", "space_group": "P312", "property": "band gap", "method": {"name": "HSE06, without phonons or spin–orbit coupling, but for the values that name the coupling", "program": "dft", "known_error": "In our tests on 13 compounds of Ru, Rh or Os without moments, to which it gave under 2.3 eV, HSE06's gap was always wider than the measured one, by 0.35 eV on average."}, "notes": ["HSE06's band edges were sought on its k-mesh, at points where the ground state's bands lie at or near their edges, and where its own levels pointed to a narrower gap. So a place that symmetry doesn't fix is usually taken from those bands, and is only rough.", "Coordinates of k are in the reciprocal axes of the conventional cell."], "structure": {"cell": {"a": 4.747, "c": 5.374}, "sites": [["Ba", "1a", 0, 0, 0], ["Ru", "1d", "1/3", "2/3", 0.5], ["Zn", "1f", "2/3", "1/3", 0.5], ["H", "6l", 0.0293, 0.4072, 0.3081]], "relaxed_in": "r²SCAN", "starting_structure": "a calculated one from the Alexandria database"}, "values": {"band_gap_eV": 2.06, "gap_type": "indirect", "valence_top_at": "near k = (0, 0, 0.29)", "conduction_bottom_at": "near k = (0.33, 0.33, 0.44)", "least_direct_gap_eV": 2.35, "least_direct_gap_at": "near k = (0.33, 0.33, 0.38)", "band_gap_with_spin_orbit_eV": 1.98}, "ground_state": {"method": "r²SCAN", "program": "dft", "energy_above_hull_meV_per_atom": 50, "band_gap_eV": 1.17, "magnetic_order": "none"}, "notes_on_the_results": {"notes": ["The gap with spin–orbit coupling is HSE06's, less the 0.08 eV that the coupling takes from the gap in r²SCAN on this structure."]}, "run_times": {"this_property": ["HSE06 single point with band energies (9 atoms, 180 k-points, bands at 6 k-points): 30 s on 16 vCPUs (Intel Xeon).", "r²SCAN+SOC single point with band energies (9 atoms, 5×5×5 k-mesh, with a search for the band edges over many further k-points): 11 s on 16 vCPUs (Intel Xeon).", "Together these used 11 vCPU-minutes.", "Of these, the runs added for a study of the band edges with spin–orbit coupling (methods run: r²SCAN+SOC) used 2.9 vCPU-minutes.", "A calculation may also rest on runs that weren't added for it."]}}